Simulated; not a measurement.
{"formula": "BaNi2As2", "space_group": "I4/mmm", "property": "shifts of the vibrations at Γ with pressure", "method": {"name": "harmonic modes at Γ, from force constants by perturbation theory in r²SCAN, in cells with 2% less and more volume, with the shape and atoms relaxed", "program": "The DFT code, with our own scripts for the modes and their slopes", "known_error": "In our only test on a metal, Sb, the slope was nearly twice the measured one, while in 14 insulators without moments, half of 62 measured slopes, all under 10 cm⁻¹ per GPa, were met within 0.4."}, "notes": ["A Grüneisen parameter is −d ln ν/d ln V, and a slope is that times the frequency over the bulk modulus, both at zero pressure and 0 K.", "Under 50 cm⁻¹ neither a Grüneisen parameter nor a slope counts as a value, since a small error in the forces can change them much.", "In our tests, two codes' Grüneisen parameters differed by up to 0.15 for lines above 170 cm⁻¹, and mostly by up to 0.4 for those from 90 to 150, and none under 90 was compared. For a line near 90 cm⁻¹ that pressure softens fast, they were −5.9 and −4.4.", "In our tests on 20 non-magnetic metals in r²SCAN, 1.5 times the k-points along each axis changed the highest line's Grüneisen parameter by 3% or less in 18, and by 10 and 14% in the other two.", "The k-points can move a metal's low modes far: in our tests a denser mesh raised one by half in one metal, and made a large imaginary one real in another."], "caution": "Some of these results are doubtful; see the notes after them.", "values": {"highest_mode_slope_cm-1_per_GPa": 3.7, "highest_mode_gruneisen_parameter": 1.07, "least_gruneisen_parameter_of_modes_from_50_cm-1": 1.06, "modes": [{"frequency_cm-1": 41, "symmetry": "Eg", "allowed_in": "Raman", "gruneisen_parameter": null, "slope_cm-1_per_GPa": null, "kinetic_energy_and_motion": "Ni 57%, As 43%"}, {"frequency_cm-1": 92, "symmetry": "Eu", "allowed_in": "infrared", "gruneisen_parameter": 2.8, "slope_cm-1_per_GPa": 3.6, "kinetic_energy_and_motion": "Ba 66%, Ni 19%, As 15%"}, {"frequency_cm-1": 103, "symmetry": "A2u", "allowed_in": "infrared", "gruneisen_parameter": 3.1, "slope_cm-1_per_GPa": 4.5, "kinetic_energy_and_motion": "Ba 66%, As 23%"}, {"frequency_cm-1": 170, "symmetry": "B1g", "allowed_in": "Raman", "gruneisen_parameter": 1.36, "slope_cm-1_per_GPa": 3.3, "kinetic_energy_and_motion": "Ni 100%"}, {"frequency_cm-1": 190, "symmetry": "A1g", "allowed_in": "Raman", "gruneisen_parameter": 1.09, "slope_cm-1_per_GPa": 2.9, "kinetic_energy_and_motion": "As 100%"}, {"frequency_cm-1": 226, "symmetry": "A2u", "allowed_in": "infrared", "gruneisen_parameter": 1.06, "slope_cm-1_per_GPa": 3.4, "kinetic_energy_and_motion": "Ni 59%, As 40%; stretches Ni–As"}, {"frequency_cm-1": 238, "symmetry": "Eg", "allowed_in": "Raman", "gruneisen_parameter": 1.2, "slope_cm-1_per_GPa": 4.0, "kinetic_energy_and_motion": "As 57%, Ni 43%; stretches Ni–As"}, {"frequency_cm-1": 244, "symmetry": "Eu", "allowed_in": "infrared", "gruneisen_parameter": 1.07, "slope_cm-1_per_GPa": 3.7, "kinetic_energy_and_motion": "Ni 52%, As 48%; stretches Ni–As"}], "bulk_modulus_GPa": 71, "percent_change_of_axes_for_1_percent_of_volume": {"a": 0.28, "c": 0.44}}, "structure": {"cell": {"a": 4.089, "c": 12}, "sites": [["Ba", "2a", 0, 0, 0], ["Ni", "4d", 0, 0.5, 0.25], ["As", "4e", 0, 0, 0.3444]], "relaxed_in": "r²SCAN", "starting_structure": "a calculated one from the Materials Project"}, "ground_state": {"method": "r²SCAN", "program": "dft", "energy_above_hull_meV_per_atom": 0, "magnetic_order": "none"}, "notes_on_the_results": {"notes": ["If it's really a metal, free electrons largely hide the infrared lines.", "A separate calculation of its harmonic spectrum, by frozen waves, found no imaginary mode at its own wavevectors.", "The remaining notes are on the crystal's structure and ground state.", "The crystal's relaxation began in space group C2/m with 5 atoms in the primitive cell, and ended within 0.03 Å of the higher symmetry of space group I4/mmm."]}, "run_times": {"this_property": ["r²SCAN relaxation in a fixed cell, 9 runs (5 atoms, 864 k-points): from 8 s (1 step) to 18 s (5 steps) on 16 vCPUs (AMD EPYC), summing to 2.2 min.", "r²SCAN DFPT Γ-point phonons with their ground state, 3 runs (5 atoms, 864 k-points): 7.3 to 10 min each on 16 vCPUs (AMD EPYC), summing to 26 min.", "Together these used 7.6 vCPU-hours."]}}